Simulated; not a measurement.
{"formula": "CuGa2AsTe2", "space_group": "I-4m2", "property": "point defect", "of": {"defect": "C on As's site"}, "method": {"name": "r²SCAN+rVV10 supercell at one k-point, searched from several starting structures in PBEsol, corrected for its size, and set against HSE06's band edges", "program": "VASP 6.6.1, with our DFT code for the band edges and the permittivity, and pydefect 0.10.1 for the correction", "known_error": "Twenty-four acceptors' levels were 0.26 eV from measured ones on average, and mostly too deep; formation energies were 0.5 eV off for Schottky and Frenkel pairs, nearly all in halides, and a like calculation of neutral oxygen vacancies was 0.8 eV off."}, "notes": ["Charges from +1 to −1 were calculated, in a supercell of 54 atoms whose images lie 12.4 Å apart. There, at one mean-value k-point, away from Γ, VASP relaxed eight defect structures with PBEsol, and then, with r²SCAN+rVV10, the best at each charge that the defect held. A relaxation stops, often at its first step in the second functional, once it is predicted to gain under 4 meV more in the first or 8 meV in the second, and that gain is counted. One that runs out of steps may have up to 50 meV left. The size correction (after Kumagai and Oba) uses a static permittivity of 12.3 to 12.5 by axis, from our DFT code's perturbation theory with r²SCAN. That functional gives this crystal a direct gap of only 0.42 eV, so the permittivity is a rough one, from a coarse k-mesh that avoids the points of high symmetry.", "Only the nearest neighbours are listed, so longer bonds may be left out.", "The remaining notes are on the crystal's structure and ground state.", "The ground state's two gaps alone don't show whether spin–orbit coupling has inverted the bands.", "r²SCAN+rVV10 puts Cu's and Ag's filled d levels too high, so such a compound's gap is typically 0.6 to 1.1 eV too narrow, and can close.", "With spin–orbit coupling a gap in r²SCAN+rVV10 is usually too narrow, unless the bands are inverted, so it needn't be nearer the real one than the gap without."], "structure": {"cell": {"a": 4.141, "c": 17.755}, "sites": [["Cu", "2a", 0, 0, 0], ["Ga", "4e", 0, 0, 0.3266], ["As", "2c", 0, 0.5, 0.25], ["Te", "4f", 0, 0.5, 0.582]], "relaxed_in": "r²SCAN+rVV10", "starting_structure": "a calculated one, made by putting other elements into a structure from the Materials Project or the Crystallography Open Database and relaxing it with the learned potential PET-OMat"}, "values": {"host_band_gap_eV": 0.94, "stable_charges": [0, -1], "transition_levels": [{"charges": "0/-1", "above_valence_band_eV": 0.03, "below_conduction_band_eV": 0.91, "kind": "shallow acceptor"}], "formation_energy_with_fermi_level_at_valence_band_top_eV": {"0": 2.3, "-1": 2.33}, "formation_energy_with_fermi_level_in_mid_gap_eV": 1.86, "growth_for_these_energies": {"favours_the_defect": "most", "chemical_potentials_from_elements_at_0_K_eV": {"C": 0.0, "As": -0.48}, "in_equilibrium_with": ["the phases into which the crystal would decompose, in its place", "elemental C", "solid GaAs from the Materials Project", "solid CuGaTe₂ from the Materials Project", "solid Cu₃Ga from the Materials Project", "solid GaTe from the Materials Project"]}}, "ground_state": {"method": "r²SCAN+rVV10", "program": "our DFT code", "energy_above_hull_meV_per_atom": 17, "magnetic_order": "none"}, "notes_on_the_results": {"notes": ["Aligned by the mean electrostatic potential, HSE06's valence-band top lies 0.36 eV below r²SCAN+rVV10's, and its conduction-band bottom 0.19 eV above r²SCAN+rVV10's, whose gap is 0.40 eV with the supercell's settings. These values leave out spin–orbit coupling, which narrows the ground state's gap by 0.15 eV. Unless it is said below, a deep level stays put while those edges move, so its depth changes by that edge's shift.", "The level (0/−1) is shallow: no deeper state of its hole was found by a search that began in PBEsol, and a hydrogen-like model with a calculated band mass of 0.39 free-electron masses binds it by roughly 0.034 eV.", "At a charge of −1, it has 4 Ga at 2.06 Å, where As had 4 Ga at 2.48 Å.", "These energies put the crystal 17 meV per atom above its competing phases of other formulas, which is within the functional's error, so it is taken as level with them, which narrows the chemical potentials' range or fixes them."]}, "run_times": {"this_property": ["Our DFT code, r²SCAN single point, 2 runs (6 atoms): 8 s (64 k-points) and 9 s (243 k-points) on 4 vCPUs (AMD EPYC).", "Our DFT code, r²SCAN single point with band energies, 3 runs (6 atoms): from 9 s (147 k-points, bands at 4 k-points) to 16 s (144 k-points, bands at 87 k-points) on 4 vCPUs (AMD EPYC), summing to 38 s.", "Our DFT code, HSE06 single point with band energies (6 atoms, 147 k-points, bands at 4 k-points): 87 s on 16 vCPUs (AMD EPYC).", "Our DFT code, HSE06 single point (6 atoms, 147 k-points): 37 s on 16 vCPUs (AMD EPYC).", "Our DFT code, r²SCAN DFPT permittivity and Born charges with their ground state (6 atoms, 64 k-points): 4.2 min on 4 vCPUs (AMD EPYC).", "Our DFT code, r²SCAN DFPT Γ-point phonons with their ground state (6 atoms, 64 k-points): 18 min on 4 vCPUs (AMD EPYC).", "pydefect, finite-size charge corrections, 7 runs: 2 to 3 s each on 4 vCPUs, summing to 17 s.", "Its runs, timed or not, include those on the perfect crystal, and any on an element, but not those behind its hull of competing phases."]}}